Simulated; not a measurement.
{"formula": "MgZrInAl", "space_group": "Pmmm", "property": "relaxed structure and formation energy", "method": {"name": "r²SCAN", "program": "dft", "known_error": "On alloys and other crystals with few anions or none in our tests, it missed measured formation enthalpies by 0.05 eV per atom and volumes by 1.5% on average. Its competing phases and elements may have used any of our builds. Put on one zero, their energies agreed within 0.13 meV per atom in nine of ten, but about one magnetic run in fifty ended in another state."}, "notes": ["A learned potential took the relaxation's first steps, and DFT finished it. No distortion of lower symmetry was looked for, except any that an order of spins or orbitals brings, so the crystal may be unstable against one.", "The hull is built from a list of measured and predicted phases of these elements, in the same method. Most of those were relaxed by a learned potential and then loosely by DFT, which in a few left the potential's cell as it was.", "In our tests the cohesive energies of 22 transition metals missed by 0.4 eV per atom on average, and a compound carries its elements' errors in proportion.", "The states at the Fermi level are averaged over about 0.1 eV.", "Our list of phases has no other structure of this formula, so none was compared."], "structure": {"cell": {"a": 4.223, "b": 4.272, "c": 4.398}, "sites": [["Mg", "1a", 0, 0, 0], ["Zr", "1g", 0, 0.5, 0.5], ["In", "1f", 0.5, 0.5, 0], ["Al", "1d", 0.5, 0, 0.5]], "relaxed_in": "r²SCAN", "before_relaxation": {"source": "a calculated one from the Alexandria database", "space_group": "Pmmm", "cell": {"a": 4.218, "b": 4.302, "c": 4.433}, "sites": [["Mg", "1a", 0, 0, 0], ["Zr", "1g", 0, 0.5, 0.5], ["In", "1f", 0.5, 0.5, 0], ["Al", "1d", 0.5, 0, 0.5]]}}, "values": {"formation_energy_eV_per_atom": -0.371, "energy_above_hull_meV_per_atom": 48, "cohesive_energy_eV_per_atom": 3.72, "band_gap_eV": 0.0, "states_at_fermi_level_per_eV_per_atom": 0.28, "unenhanced_sommerfeld_coefficient_mJ_per_K2_per_mol_of_atoms": 0.66, "density_g_per_cm3": 5.39, "volume_Å3_per_atom": 19.84, "magnetic_order": "none", "dimensions_of_bonding": 3, "is_polar": false, "nearest_neighbours_Å": {"Mg–In": 3.0, "Zr–Al": 3.0}, "neighbours": {"Mg": "4 In at 3.00 Å, 4 Al at 3.05 Å and 4 Zr at 3.07 Å [cuboctahedron]", "Zr": "4 Al at 3.00 Å, 4 In at 3.05 Å and 4 Mg at 3.07 Å [cuboctahedron]", "In": "4 Mg at 3.00 Å, 4 Zr at 3.05 Å and 4 Al at 3.07 Å [cuboctahedron]", "Al": "4 Zr at 3.00 Å, 4 Mg at 3.05 Å and 4 In at 3.07 Å [cuboctahedron]"}, "lowest_mixture_of_other_formulas": [{"formula": "ZrAl2", "space_group": "P6_3/mmc", "share_of_atoms": 0.375, "formation_energy_eV_per_atom": -0.607, "structure_is_from": "the Materials Project"}, {"formula": "MgZrIn2", "space_group": "P4/mmm", "share_of_atoms": 0.25, "formation_energy_eV_per_atom": -0.374, "structure_is_from": "Alexandria"}, {"formula": "Mg3Zr2In3", "space_group": "Pmmm", "share_of_atoms": 0.25, "formation_energy_eV_per_atom": -0.338, "structure_is_by_analogy": true}, {"formula": "Mg3In", "space_group": "Pm-3m", "share_of_atoms": 0.125, "formation_energy_eV_per_atom": -0.111, "structure_is_from": "the Materials Project"}], "energy_above_that_mixture_meV_per_atom": 48}, "notes_on_the_results": {"notes": ["The formation energy is relative to hcp Mg, ω-Zr (lower in r²SCAN than its usual form), tetragonal In and fcc Al.", "No lower state came from starting with parallel or opposed spins."]}, "run_times": {"relaxation_and_ground_state": ["The learned potential PET-MAD, first guess at the structure, which DFT may not use (4 atoms): 9 s on 4 vCPUs (Intel Xeon).", "r²SCAN single point, 11 runs: from 5 s (4 atoms, 392 k-points, light settings) to 14 s (8 atoms, 196 k-points, spin-polarised, light settings) on 4 vCPUs (AMD EPYC), summing to 1.8 min.", "r²SCAN relaxation (4 atoms, 490 k-points, 6 steps): 16 s on 4 vCPUs (AMD EPYC).", "r²SCAN relaxation (4 atoms, 2,662 k-points, 5 steps): 15 s on 16 vCPUs (AMD EPYC).", "r²SCAN single point with band energies (4 atoms, 588 k-points, bands at 445 k-points): 11 s on 4 vCPUs (AMD EPYC).", "Together these used 13 vCPU-minutes."]}}